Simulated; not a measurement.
{"title": "A matched pair for the selective deposition of Mo: MoCl₅, with triazole as the inhibitor, on Mo(110) and on Si₃N₄", "precursor": "MoCl₅ [molybdenum pentachloride]", "inhibitor": "triazole [1,2,4-triazole]", "co-reactant": "H₂ [hydrogen]", "series": ["Selective deposition: MoCl₅ [molybdenum pentachloride], after each inhibitor, on two surfaces. The first is bare Mo(110), and the second is amorphous Si₃N₄ with 4.3 NH₂ and 4.3 NH per nm²"], "method": "Plane-wave PAW DFT, on periodic slabs. Learned potentials quenched any glass and proposed the poses and paths, and r²SCAN+rVV10 refined the lowest, so it gives the structures, bond lengths and charges. The other functionals' energies are single points on those structures, with hybrids only where the slab has a gap. A lower pose or path may exist, and only a few sorts of first reaction were searched. On a layer those were up to three sorts at what is left of the surface, and one attack on the inhibitor.", "known_errors": "Such calculations failed our test of whether they predict a measured selectivity. A kinetic rule, which we fixed beforehand, turned their energies into a call of growth on one surface, on the other, or with no selectivity. It was right for 22 of 50 published cases (44%), where always saying “no selectivity” is right for 25. Of the 25 selective cases it got 6 and had 3 backwards, and it called 9 of the other 25 selective. Where all the functionals agreed it was right for 19 of 38. On 24 further cases it got 11, as does that same guess. This tests the slabs, the energies and that rule together, and says nothing of any one energy's accuracy. The simpler comparisons of rates that are given here weren't tested themselves, and neither they nor the methods' agreement should be read as a forecast of whether or where a film grows. Each surface is one small, ideal patch, which is taken to stay as it is. A rate is that of the most reactive site that was found, however scarce, so a face with few such sites can seem as reactive as one with many. Steps, grain boundaries, dirt, later reactions, the precursor's decomposition in the gas and the growth of nuclei are left out, so a ratio of first steps' rates isn't a film's selectivity. This method's transition states missed our check against measurements: r²SCAN+rVV10 put 18 of 19, mostly of small molecules on silicon and metals, lower against the gas than experiments do, and was off by 0.38 eV on average (76% of their mean size, or 3.7 decades in a rate at 250 °C), and rev-vdW-DF2 by 0.30 eV (59%). A second check judged r²SCAN+rVV10's mean errors by pass marks that we fixed beforehand. Its measurements are mostly of small molecules, and its desorptions mostly of weakly bound ones, near 200 K. The 55 free-energy barriers to desorption from metals were 22% off, mostly too high, which passes, but is no better than guessing one value for all (rev-vdW-DF2 was 30% off, mostly too low, and misses). Without Au and Ag r²SCAN+rVV10's error is 32%, which would miss. The 31 on bare oxides and graphite were 18% off, which passes (rev-vdW-DF2 was 29% off, and misses). The 20 prefactors of desorption were 1.5 decades off, mostly too high, which only just passes, but is no better than guessing one value for all. The 16 free-energy barriers to a first reaction on metals were 26% off, mostly too low, which misses (rev-vdW-DF2 was 26% off, mostly too low, and misses). The 14 free-energy barriers to a layer's decomposition on metals were 51% off, mostly too high, which misses, and is no better than guessing one value for all (rev-vdW-DF2 was 50% off, and misses). The worst was four times too high, in a perfect layer that left its fragments no free site, and 3 more layers gave no value. The 10 chances that a precursor reacts at a collision were 4.2 decades off, too high in 8, which misses, and is no better than guessing one value for all (rev-vdW-DF2 was 4.0 decades off, too high in 8, and misses). About half of those references are our estimates from the dose that saturates a face, whereas the calculation is for its best site. The 12 chances that H₂ or CH₄ reacts at a collision with a metal were 1.6 decades off, too high in 12, which passes (rev-vdW-DF2 was 1.0 decades off, too high in 10, and passes). The 43 full layers' densities were 27% off, which misses. On metals the outcome was right for 42 of 43 molecules that react on heating, and 18 of 27 that leave whole, which misses. Another 5 of its slowest cases hadn't ended. No rate was checked for a precursor of Mo, Ru or Hf, on a native oxide, or for any precursor on a layer. The Si₃N₄ slab isn't in its lowest form. The values here count from the slab as it was prepared, unless they say otherwise.", "definitions": "Energies are electronic ones, in eV, with no zero-point term. A binding energy, a top and a reaction energy count from the surface and the molecule apart, and are negative where they lie lower. A reaction's top is its highest saddle, or what stands in for one, and its products may lie higher still. Its barrier is that top above the whole molecule's bound state, as it's given. No barrier was searched between that state and the gas or a path's start, so the desorption barrier is taken as the binding's size. A reaction's values are those of the site where its path was followed, and its product may lie lower at another. A table of the fastest reaction's rates takes each method's own fastest at each temperature. But on a layer each reaction's way in from the gas was followed too, and gives the top where it's the harder step. A layer's loss counts from the intact layer, with any co-reactant apart. It's that of one of the better-held molecules, so a weaker one may go sooner, and the last ones later. A method that has no value for it is given r²SCAN+rVV10's in the fates. Those and the uptakes are a freshly dosed layer's, before any co-reactant. A star marks what is bound to the surface, and ·H a molecule or ligand that has taken up a hydrogen.", "rates": {"about": "Rates are by transition-state theory, from each named method's energies on r²SCAN+rVV10's structures, with a value for each temperature. The spread is the range of the methods' logarithms. rev-vdW-DF2 and optB88-vdW are close kin, so their agreement shows little. Gases are ideal, with their translation, rigid rotation, symmetry number and spin. Calculated vibrations are r²SCAN+rVV10's harmonic ones, of the whole molecule and of the surface's light atoms that it engages. A small imaginary one counts as real, and any under 50 cm⁻¹ is raised to that. Vibrations from the clean face are r²SCAN+rVV10's harmonic ones for the same sort of state without the inhibitor, so they leave out any entropy that crowding takes. Estimated vibrations come from a rule of ours, which turns a gas's rigid motions into soft vibrations and is fitted to calculated ones, so their prefactors are only typical ones. On 919 calculated states, most of them outside that fit, it misses the free energy's thermal part by 12% on average (about 13-fold in a rate at 280 °C), and by far more with bulky ligands, so it's shifted to match a like calculated state where there is one. Every site is taken to cover 0.2 nm², to match the calculated one, to ignore its neighbours and to trap each molecule that strikes it while it's empty. Desorption follows from that by detailed balance. “At once” marks a constant over kT/h, about 10¹³ s⁻¹, where this theory fails and no spread is given. A reaction's rate is how fast an unreacted site is converted for good, if that were its only reaction. A product can fall back until its by-product leaves, or until a further step uses it up, which is assumed to take a second. Only the time that a site spends unreacted is counted, so a rate can exceed that step's. A reaction with no barrier, whose product lies below the bound molecule, is taken straight from the gas, with no wait as that molecule, so its rate is an upper limit. A layer's group that leaves as a molecule counts as lost only once it's in the gas. An H atom that splits off an arriving molecule on a metal is assumed not to return. The rate includes the wait for a molecule, so it can't exceed the collisions, and methods that all reach that limit may still differ on the barrier. Tunnelling, other conformers and a weakly bound molecule's free gliding are left out, so the spread isn't the whole error. These are single steps on an ideal face, and not rates of growth.", "celsius": [250, 400, 550], "pressures_Pa": {"inhibitor": 100, "co-reactant": 100}}, "surfaces": {"Mo(110)": {"is": "bare Mo(110)", "work_function_eV": {"r²SCAN+rVV10": 4.74}}, "Si₃N₄": {"is": "amorphous Si₃N₄ with 4.3 NH₂ and 4.3 NH per nm²", "note": "This is one patch of 1.2 nm² of one glass, whose sites differ from each other and from other patches'. Its top has tetrahedra that share an edge, which may be unusually reactive.", "slab's_band_edges_from_the_vacuum_eV": {"r²SCAN+rVV10": {"highest_filled": -4.53, "lowest_empty": -0.76}, "HSE06-D3(BJ)": {"highest_filled": -5.15, "lowest_empty": -0.75}}}}, "precursor_on_the_clean_surfaces": {"Mo(110)": {"cell": "1.12 nm², 64 atoms before the gas, 3×3 k-points and 510 eV", "doubts": ["Some of these results are doubtful; see the notes after them."], "whole_molecule": {"held_by": "4 bonds between its Mo and the face's Mo and 8 bonds between its Cl and the face's Mo", "shortest_distances_Å": {"its Mo to the face's Mo": 2.58, "its Cl to the face's Mo": 2.41}, "its_most_stretched_bond": "Mo–Cl, by 16%", "bader_charge_of_the_bound_molecule_e": -1.8, "binding_energy_eV": {"r²SCAN+rVV10": -6.78, "rev-vdW-DF2": -6.31, "optB88-vdW": -6.23, "spread": "0.55 eV (8%)"}, "vibrations": "calculated", "desorption": {"log10_prefactor_per_second_at_400_C": 17.4, "log10_rate_constant_per_second": {"r²SCAN+rVV10": [-46.6, -32.3, -23.3], "rev-vdW-DF2": [-42.0, -28.8, -20.4], "optB88-vdW": [-41.3, -28.2, -19.9], "spread": [5.3, 4.1, 3.4]}}}, "fastest_reaction_by_r²SCAN+rVV10_at_400_C": {"equation": "MoCl₅ → MoCl₄* + Cl*", "doubts": ["Some of these results are doubtful; see the notes after them."], "sort": "scission of its Mo–Cl bond", "bader_charge_of_the_gas's_atoms_at_its_end_e": -2.19, "reaction_energy_eV": {"r²SCAN+rVV10": -7.56, "rev-vdW-DF2": -6.98, "optB88-vdW": -6.85, "spread": "0.71 eV (9%)"}, "vibrations": "calculated", "notes_on_the_results": {"doubts": ["No barrier was found on the path to its product, so its rate is an upper limit."]}}, "notes_on_the_results": {"doubts": ["The search for poses also met a reacted state (MoCl₅ → MoCl₃* + Cl* + Cl*) at about -7.7 eV in r²SCAN+rVV10, below the bound molecule and every product on the surface that is given. No path to it is given, so the molecule may be held more firmly than these values and rates suggest."]}}, "Si₃N₄": {"cell": "1.16 nm², 105 atoms before the gas, 1×1 k-points and 510 eV", "doubts": ["Some of these results are doubtful; see the notes after them."], "whole_molecule": {"held_by": "1 bond between its Mo and the face's N and 2 hydrogen bonds between its Cl and the face's H", "shortest_distances_Å": {"its Mo to the face's N": 1.88, "its Cl to the face's H": 2.08}, "its_most_stretched_bond": "Mo–Cl, by 10%", "bader_charge_of_the_bound_molecule_e": -0.68, "binding_energy_eV": {"r²SCAN+rVV10": -2.49, "rev-vdW-DF2": -2.27, "optB88-vdW": -2.47, "HSE06-D3(BJ)": -2.83, "spread": "0.56 eV (22%)"}, "vibrations": "calculated", "desorption": {"log10_prefactor_per_second_at_400_C": 18.3, "log10_rate_constant_per_second": {"r²SCAN+rVV10": [-4.3, 0.8, 3.9], "rev-vdW-DF2": [-2.2, 2.4, 5.2], "optB88-vdW": [-4.1, 0.9, 4.1], "HSE06-D3(BJ)": [-7.5, -1.8, 1.9], "spread": [5.3, 4.2, 3.3]}}}, "fastest_reaction_by_r²SCAN+rVV10_at_400_C": {"equation": "N–H* + MoCl₅ → N–MoCl₄* + HCl", "sort": "exchange of its Cl with the face's N–H", "lengths_at_its_top_Å": {"N–H, parting": 3.25, "Mo–Cl, parting": 3.53, "Mo–N, forming": 1.92}, "vibrations": "calculated", "log10_prefactor_per_second_at_400_C": 12.4, "notes_on_the_results": {"doubts": ["At its path's end the HCl has given its proton to another atom, so its desorption energy includes its forming again."]}}, "other_reactions": [{"equation": "MoCl₅ → MoCl₅*, with new covalent bonds", "r²SCAN+rVV10": {"reaction_energy_eV": -1.59}, "notes_on_the_results": {"doubts": ["At 400 °C its product mostly falls back."]}}], "notes_on_the_results": {"doubts": ["One of the face's protons moved to, or well towards, another atom under the bound molecule. The binding includes that, and no barrier to it was searched for."]}}}, "inhibitor_on_the_clean_surfaces": {"Mo(110)": {"cell": "1.12 nm², 64 atoms before the gas, 3×3 k-points and 510 eV", "whole_molecule": {"held_by": "3 bonds between its N and the face's Mo and 5 bonds between its C and the face's Mo", "shortest_distances_Å": {"its N to the face's Mo": 2.11, "its C to the face's Mo": 2.42}, "its_most_stretched_bond": "C–N, by 11%", "bader_charge_of_the_bound_molecule_e": -1.12, "binding_energy_eV": {"r²SCAN+rVV10": -2.39, "rev-vdW-DF2": -2.12, "optB88-vdW": -2.04, "spread": "0.35 eV (15%)"}, "vibrations": "calculated", "desorption": {"log10_prefactor_per_second_at_400_C": 18.2, "log10_rate_constant_per_second": {"r²SCAN+rVV10": [-4.5, 0.6, 3.8], "rev-vdW-DF2": [-1.8, 2.7, 5.5], "optB88-vdW": [-1.0, 3.3, 6.0], "spread": [3.5, 2.7, 2.2]}}}, "fastest_reaction_by_r²SCAN+rVV10_at_400_C": {"equation": "triazole → C₂H₃N₃*, with its ring open", "doubts": ["Some of these results are doubtful; see the notes after them."], "sort": "scission of its N–N bond", "lengths_at_its_top_Å": {"N–N, parting": 1.88}, "bader_charge_of_the_gas's_atoms_at_its_end_e": -1.88, "vibrations": "calculated", "log10_prefactor_per_second_at_400_C": 13.3, "notes_on_the_results": {"doubts": ["Its reaction energy is that of a lower form of the product, to which no way was calculated."]}}, "other_reactions": [{"equation": "triazole → C₂H₂N₃* + H*, by C–H scission", "doubts": ["Some of these results are doubtful; see the notes after them."], "notes_on_the_results": {"doubts": ["Its reaction energy is that of a lower form of the product, to which no way was calculated."]}}]}, "Si₃N₄": {"cell": "1.16 nm², 105 atoms before the gas, 1×1 k-points and 510 eV", "whole_molecule": {"held_by": "1 hydrogen bond between its H and the face's N and 2 hydrogen bonds between its N and the face's H", "shortest_distances_Å": {"its H to the face's N": 1.88, "its N to the face's H": 2.15}, "its_most_stretched_bond": "N–H, by 3%", "bader_charge_of_the_bound_molecule_e": -0.04, "binding_energy_eV": {"r²SCAN+rVV10": -1.09, "rev-vdW-DF2": -1.03, "optB88-vdW": -1.14, "HSE06-D3(BJ)": -1.12, "ωB97M-V": -1.11, "spread": "0.11 eV (10%)"}, "vibrations": "calculated", "desorption": {"log10_prefactor_per_second_at_400_C": 16.9, "log10_rate_constant_per_second": {"r²SCAN+rVV10": [7.7, 9.8, 11.1], "rev-vdW-DF2": [8.3, 10.2, 11.4], "optB88-vdW": [7.2, 9.4, 10.8], "HSE06-D3(BJ)": [7.3, 9.5, 10.8], "ωB97M-V": [7.5, 9.6, 10.9], "spread": [1.1, 0.8, 0.6]}}}, "fastest_reaction_by_r²SCAN+rVV10_at_400_C": {"equation": "NH₂* + triazole → C₂H₂N₃* + NH₃", "doubts": ["Some of these results are doubtful; see the notes after them."], "sort": "condensation of its N–H with the face's N–H group", "lengths_at_its_top_Å": {"N–H, parting": 2.97, "H–N, forming": 1.01, "Si–N, forming": 1.86}, "desorption_barrier_of_the_by_product_eV": {"r²SCAN+rVV10": 0.46, "rev-vdW-DF2": 0.43, "optB88-vdW": 0.48, "HSE06-D3(BJ)": 0.46, "ωB97M-V": 0.48, "spread": "0.05 eV (11%)"}, "vibrations": "calculated", "log10_prefactor_per_second_at_400_C": 12.4, "notes_on_the_results": {"doubts": ["Another proposed path, which might be lower, came to nothing in DFT."]}}, "other_reactions": [{"equation": "triazole → C₂H₂N₃* + H*, by N–H scission, opening one of the face's Si–N bonds", "doubts": ["Some of these results are doubtful; see the notes after them."], "notes_on_the_results": {"doubts": ["At 400 °C its product mostly falls back.", "Its top has no imaginary vibration among the atoms that were moved, so it's very flat, or needs more of the face to move.", "A path with a saddle 0.12 eV lower was passed over, for its poorer product or its other stages."]}}]}}, "inhibitor_layers": {"Mo(110)": {"form": "a layer of C₂H₃N₃ from triazole, held by N–Mo and C–Mo bonds (triazole → C₂H₃N₃*)", "molecules_in_the_cell": 4, "molecules_per_nm2": 2.6, "height_Å": 2.8, "bonds_to_the_face": {"C–Mo": {"mean_Å": 2.44}, "N–Mo": {"for_each_molecule": 6.2, "mean_Å": 2.14}}, "share_of_the_face_hidden_from_above": 0.7, "widest_opening_from_above_Å": 2.4, "widest_opening_with_one_missing_Å": 5.6, "energy_of_adding_the_first_eV": {"r²SCAN+rVV10": -4.88, "rev-vdW-DF2": -4.53, "optB88-vdW": -4.46, "spread": "0.42 eV (9%)"}}, "Si₃N₄": {"form": "a layer of C₂H₂N₃ from triazole, held by N–Si bonds, in place of some of the face's NH₂ (triazole + NH₂* → C₂H₂N₃* + NH₃)", "molecules_in_the_cell": 4, "molecules_per_nm2": 3.4, "height_Å": 2.7, "bonds_to_the_face": {"N–Si": {"for_each_molecule": 1.0, "mean_Å": 1.78}}, "hydrogen_bonds": {"the face's N–H to its N": {"for_each_molecule": 1.2, "mean_Å": 2.07}}, "share_of_the_face_hidden_from_above": 0.63, "widest_opening_from_above_Å": 3.5, "widest_opening_with_one_missing_Å": 4.9, "face's_protons_left_in_the_cell": {"N–H": 7}, "energy_of_adding_the_first_eV": {"r²SCAN+rVV10": -0.5, "rev-vdW-DF2": -0.5, "optB88-vdW": -0.57, "HSE06-D3(BJ)": -0.56, "ωB97M-V": -0.54, "spread": "0.07 eV (14%)"}, "loss_by_heat": {"equation": "C₂H₂N₃* + H* → triazole", "doubts": ["Some of these results are doubtful; see the notes after them."], "note": "In r²SCAN+rVV10 its top is crossed far faster than this, and the rate is set by the escape of what leaves.", "reaction_energy_with_the_by_product_adsorbed_eV": {"r²SCAN+rVV10": 1.72, "rev-vdW-DF2": 1.67, "optB88-vdW": 1.7, "HSE06-D3(BJ)": 1.74, "ωB97M-V": 1.73, "spread": "0.07 eV (4%)"}, "reaction_energy_with_the_by_product_in_the_gas_eV": {"r²SCAN+rVV10": 3.76, "rev-vdW-DF2": 3.52, "optB88-vdW": 3.67, "HSE06-D3(BJ)": 3.88, "ωB97M-V": 3.84, "spread": "0.36 eV (10%)"}, "vibrations": "calculated", "log10_rate_per_molecule_per_second": {"r²SCAN+rVV10": [-17.7, -9.9, -4.9], "rev-vdW-DF2": [-15.4, -8.0, -3.4], "optB88-vdW": [-16.8, -9.1, -4.3], "HSE06-D3(BJ)": [-18.8, -10.7, -5.6], "ωB97M-V": [-18.4, -10.4, -5.4], "spread": [3.4, 2.7, 2.2]}, "notes_on_the_results": {"doubts": ["A stretch of its way has no located saddle, and a higher one may lie there.", "The layer is crowded, in that its weakest molecule gains 0.5 eV less than a lone one in r²SCAN+rVV10. Any one molecule's loss can relieve that, so a fast loss may only thin the layer."]}}, "loss_by_H₂": {"equation": "C₂H₂N₃* + H₂ → triazole + H*", "doubts": ["Some of these results are doubtful; see the notes after them."], "reaction_energy_with_the_by_product_in_the_gas_eV": {"r²SCAN+rVV10": 0.89, "rev-vdW-DF2": 0.81, "optB88-vdW": 0.95, "HSE06-D3(BJ)": 0.88, "ωB97M-V": 0.93, "spread": "0.14 eV (16%)"}, "vibrations": "calculated", "log10_rate_per_molecule_per_second": {"r²SCAN+rVV10": [-23.5, -17.0, -12.9], "rev-vdW-DF2": [-21.0, -15.1, -11.3], "optB88-vdW": [-21.2, -15.3, -11.4], "HSE06-D3(BJ)": [-23.9, -17.3, -13.1], "ωB97M-V": [-25.1, -18.3, -13.9], "spread": [4.1, 2.6]}, "notes_on_the_results": {"doubts": ["The layer is crowded, in that its weakest molecule gains 0.5 eV less than a lone one in r²SCAN+rVV10. Any one molecule's loss can relieve that, so a fast loss may only thin the layer."]}}, "notes_on_the_results": {"doubts": ["By r²SCAN+rVV10 this form wouldn't be taken up in 100 s at 100 Pa and then stay for a second, between 100 and 300 °C, so the layer may not form."]}}}, "precursor_on_a_full_layer": {"Mo(110)": {"not_searched": ["No further reaction was searched, since in the learned potential the precursor reacts freely with the face itself."], "whole_molecule": {"held_by": "bonding of its Cl to the face's Mo, bonding of its Mo to an inhibitor's N and hydrogen bonding of its Cl to an inhibitor's H", "shortest_distances_Å": {"its Cl to the face's Mo": 2.52, "its Mo to an inhibitor's N": 2.25}, "height_of_its_Mo_above_the_undisturbed_layer's_highest_heavy_atom_Å": 1.3, "bader_charge_of_the_bound_molecule_e": -1.2, "binding_energy_eV": {"r²SCAN+rVV10": -2.83, "rev-vdW-DF2": -2.11, "optB88-vdW": -2.24, "spread": "0.72 eV (25%)"}, "vibrations": "estimated", "desorption": {"log10_prefactor_per_second_at_400_C": 18.1, "log10_rate_constant_per_second": {"r²SCAN+rVV10": [-7.9, -2.1], "rev-vdW-DF2": [-1.0, 3.3, 6.0], "optB88-vdW": [-2.2, 2.4, 5.2]}}}, "fastest_reaction_by_r²SCAN+rVV10_at_400_C": {"equation": "MoCl₅ → MoCl₄* + Cl*", "doubts": ["Some of these results are doubtful; see the notes after them."], "sort": "scission of its Mo–Cl bond", "reaction_energy_eV": {"r²SCAN+rVV10": -3.92, "rev-vdW-DF2": -3.41, "optB88-vdW": -3.49, "spread": "0.51 eV (13%)"}, "vibrations": "from the clean face and estimated", "notes_on_the_results": {"doubts": ["No barrier was found on the path to its product, so its rate is an upper limit.", "That nothing hinders its way from the gas is the learned potential's finding alone."]}}, "other_reactions": [{"equation": "MoCl₅ → its products* (Mo–Cl parted)", "doubts": ["Some of these results are doubtful; see the notes after them."], "r²SCAN+rVV10": {"reaction_energy_eV": -3.43}, "notes_on_the_results": {"doubts": ["No barrier was found.", "That nothing hinders its way from the gas is the learned potential's finding alone."]}}]}, "Si₃N₄": {"note": "These take the layer as given, though r²SCAN+rVV10 doesn't show it to stay at 250 or 400 or 550 °C.", "cell": "1.16 nm², with 121 atoms in the slab and its layer, 1×1 k-points and a cutoff of 510 eV", "not_searched": ["The clean face's reaction MoCl₅ → MoCl₅*, with new covalent bonds wasn't searched here."], "whole_molecule": {"held_by": "bonding of its Mo to an inhibitor's N", "shortest_distances_Å": {"its Mo to an inhibitor's N": 2.24}, "height_of_its_Mo_above_the_undisturbed_layer's_highest_heavy_atom_Å": 1.7, "bader_charge_of_the_bound_molecule_e": -0.14, "binding_energy_eV": {"r²SCAN+rVV10": -1.53, "rev-vdW-DF2": -1.38, "optB88-vdW": -1.57, "HSE06-D3(BJ)": -1.56, "spread": "0.19 eV (12%)"}, "vibrations": "estimated", "desorption": {"log10_prefactor_per_second_at_400_C": 19.1, "log10_rate_constant_per_second": {"r²SCAN+rVV10": [4.8, 8.0], "rev-vdW-DF2": [6.2, 9.1, 10.9], "optB88-vdW": [4.4, 7.7, 9.7], "HSE06-D3(BJ)": [4.5, 7.8, 9.8]}}}, "other_reactions": [{"equation": "N–H* + MoCl₅ → N–MoCl₄* + HCl", "r²SCAN+rVV10": {"reaction_energy_with_the_by_product_in_the_gas_eV": 0.13}}]}}, "precursor_on_a_layer_with_one_molecule_missing": {"Mo(110)": {"not_searched": ["No further reaction was searched, since in the learned potential the precursor reacts freely with the face itself."], "whole_molecule": {"held_by": "bonding of its Mo to the face's Mo, bonding of its Cl to the face's Mo and hydrogen bonding of its Cl to an inhibitor's H", "shortest_distances_Å": {"its Cl to the face's Mo": 2.46, "its Mo to the face's Mo": 2.71}, "height_of_its_Mo_above_the_undisturbed_layer's_highest_heavy_atom_Å": 0.0, "bader_charge_of_the_bound_molecule_e": -1.89, "binding_energy_eV": {"r²SCAN+rVV10": -7.21, "rev-vdW-DF2": -6.56, "optB88-vdW": -6.5, "spread": "0.71 eV (10%)"}, "vibrations": "estimated", "desorption": {"log10_prefactor_per_second_at_400_C": 18.1, "log10_rate_constant_per_second": {"r²SCAN+rVV10": [-50.1, -34.9, -25.2], "rev-vdW-DF2": [-43.9, -30.0, -21.3], "optB88-vdW": [-43.2, -29.5, -20.9], "spread": [6.9, 5.4, 4.3]}}}, "fastest_reaction_by_r²SCAN+rVV10_at_400_C": {"equation": "MoCl₅ → MoCl₄* + Cl*", "doubts": ["Some of these results are doubtful; see the notes after them."], "sort": "scission of its Mo–Cl bond", "reaction_energy_eV": {"r²SCAN+rVV10": -7.42, "rev-vdW-DF2": -6.77, "optB88-vdW": -6.7, "spread": "0.72 eV (10%)"}, "vibrations": "from the clean face and estimated", "notes_on_the_results": {"doubts": ["No barrier was found on the path to its product, so its rate is an upper limit.", "That nothing hinders its way from the gas is the learned potential's finding alone."]}}}, "Si₃N₄": {"note": "These take the layer as given, though r²SCAN+rVV10 doesn't show it to stay at 250 or 400 or 550 °C.", "cell": "1.16 nm², with 117 atoms in the slab and its layer, 1×1 k-points and a cutoff of 510 eV", "not_searched": ["The clean face's reaction MoCl₅ → MoCl₅*, with new covalent bonds wasn't searched here."], "whole_molecule": {"held_by": "bonding of its Mo to an inhibitor's N", "shortest_distances_Å": {"its Mo to an inhibitor's N": 2.23}, "height_of_its_Mo_above_the_undisturbed_layer's_highest_heavy_atom_Å": 1.2, "bader_charge_of_the_bound_molecule_e": -0.15, "binding_energy_eV": {"r²SCAN+rVV10": -1.61, "rev-vdW-DF2": -1.47, "optB88-vdW": -1.66, "HSE06-D3(BJ)": -1.69, "spread": "0.22 eV (14%)"}, "vibrations": "estimated", "desorption": {"log10_prefactor_per_second_at_400_C": 18.2, "log10_rate_constant_per_second": {"r²SCAN+rVV10": [2.8, 6.2, 8.4], "rev-vdW-DF2": [4.2, 7.3, 9.3], "optB88-vdW": [2.4, 5.9, 8.1], "HSE06-D3(BJ)": [2.1, 5.7, 7.9], "spread": [2.1]}}}, "fastest_reaction_by_r²SCAN+rVV10_at_400_C": {"equation": "N–H* + MoCl₅ → N–MoCl₄* + HCl", "doubts": ["Some of these results are doubtful; see the notes after them."], "sort": "exchange of its Cl with the face's N–H", "lengths_at_its_top_Å": {"N–H, parting": 2.99, "Mo–Cl, parting": 3.14, "Mo–N, forming": 1.97}, "reaction_energy_with_the_by_product_in_the_gas_eV": {"r²SCAN+rVV10": -0.17, "rev-vdW-DF2": -0.07, "optB88-vdW": -0.28, "HSE06-D3(BJ)": -0.41, "spread": "0.34 eV (200%)"}, "desorption_barrier_of_the_by_product_eV": {"r²SCAN+rVV10": 0.25, "rev-vdW-DF2": 0.2, "optB88-vdW": 0.26, "HSE06-D3(BJ)": 0.25, "spread": "0.06 eV (24%)"}, "vibrations": "calculated and from the clean face and estimated", "log10_prefactor_per_second_at_400_C": 13.2, "notes_on_the_results": {"doubts": ["Its saddle wasn't followed down to the reactants and the products."]}}, "other_reactions": [{"equation": "[C₂H₂N₃]* + MoCl₅ → Cl* + [C₂H₂N₃]MoCl₄, where the inhibitor's group is in square brackets", "r²SCAN+rVV10": {"reaction_energy_with_the_by_product_in_the_gas_eV": 0.23}}]}}, "comparison": {"about": "These are calculated steps on ideal slabs, and no forecast of whether or where a film grows, even where the methods agree. A rule that we built on such steps called 22 of 50 published cases of selective deposition rightly (44%), where always saying “no selectivity” gets 25. What follows comes from the same states as the rates above. The precursor's uptake is how often an empty site gains it for at least a second. Where the bound molecule stays that long, every collision is assumed to count, less any that a calculated saddle before that state turns back. Otherwise it's the collisions times the chance of its likeliest reaction that leaves its central atom there. It has a range where a product can fall back or carry that atom off, or where the whole molecule, if it ignored its neighbours, would fill most sites but leaves within a second, as the further step that uses that state up takes a second or no time. Where r²SCAN+rVV10 has a by-product leave within that second, its calculated exit is the further step, and gives no range. By our own criterion the inhibitor stays where a lone molecule takes the layer's form within 100 s at 100 Pa, and then can't return to the gas within a second. A form that loses an H to a metal, or an acidic one to a bare metallic nitride's N or a metal's adsorbed O (whose hop to the metal is assumed), stays instead unless it's over 0.2 eV uphill in free energy, with that H adsorbed or gone as H₂ at 0.1 Pa, and always where we lack the H's energy. The layer is then taken to be complete, unless heat removes one of its molecules, or takes one over the top of a scission on a metal (other than a β hydrogen's), within a second, which may only thin it, and the precursor then has no rate. Nor has it where a form that wouldn't last crosses such a top, or loses one of two fragments other than H, sooner than it returns to the gas. Otherwise, where no form stays the surface is taken to be clean, though a few molecules may still break there, and where only another form does, whose layer wasn't calculated, the precursor has no rate. A layer is full by our own cut-off on what a further molecule gains, and a missing molecule's site is as it was before the inhibitor came. Further bonds, cross-links and reactions of a molecule's leftover ligands are left out, and only a few sorts of loss were searched. A form that has given off a by-product is assumed not to return, though on a hydroxylated oxide it might, by taking a neighbouring OH's proton.", "the_inhibitor's_fate": {"Mo(110)": {"note": "These leave out its decomposition, which has no calculated rate.", "r²SCAN+rVV10": ["stays unless it decomposes", "stays unless it decomposes", "stays unless it decomposes"], "rev-vdW-DF2": ["stays unless it decomposes", "stays unless it decomposes", "stays unless it decomposes"], "optB88-vdW": ["stays unless it decomposes", "stays unless it decomposes", "stays unless it decomposes"]}, "Si₃N₄": {"r²SCAN+rVV10": ["reacts too slowly to stay", "reacts too slowly to stay", "reacts too slowly to stay"], "rev-vdW-DF2": ["reacts too slowly to stay", "reacts too slowly to stay", "stays"], "optB88-vdW": ["reacts too slowly to stay", "stays", "stays"], "HSE06-D3(BJ)": ["reacts too slowly to stay", "reacts too slowly to stay", "stays"], "ωB97M-V": ["reacts too slowly to stay", "reacts too slowly to stay", "stays"]}}, "log10_of_the_precursor's_uptake_on_Mo(110)_over_that_on_Si₃N₄": {"without the inhibitor": {"r²SCAN+rVV10": [0.0, 0.1, 0.5], "rev-vdW-DF2": [0.0, 0.5, "0.4 to 1.4"], "optB88-vdW": [0.0, 0.0]}}, "at_400_C": {"the inhibitor": "By r²SCAN+rVV10, on Mo(110) the inhibitor stays unless it decomposes, and on Si₃N₄ it reacts too slowly to stay. On Mo(110) one more molecule would still lower the free energy, by about 0.6 eV, so a real layer may be denser, and may block better. On Mo(110) no rate is given for the layer's loss by heat or H₂. On Si₃N₄ the inhibitor would react in about 10^2.7 s, so a longer dose or a slightly lower barrier would leave some of it. By optB88-vdW, on Si₃N₄ it stays. The film's own surface is like Mo(110), so in this model further doses of the inhibitor would fare on the film as they do there.", "without the inhibitor": "By r²SCAN+rVV10, on Mo(110) the precursor binds by 6.8 eV and stays, and is assumed to be taken up at every collision, which is an upper limit, as any barrier on its way in is left out. On Si₃N₄ the precursor is taken up by reacting (N–H* + MoCl₅ → N–MoCl₄* + HCl), at about 10^4 s⁻¹. On Si₃N₄ that uptake is an empty site's, but most sites hold the whole molecule, and so react at about 10^2 s⁻¹. Its calculated uptake is within tenfold on the two by all 3 methods. It's over 1 s⁻¹ on both by all 3 methods."}}, "run_times": {"about": "Measured hours of all the calculations that this pair draws on, most of which other records share. A card is a GPU.", "programs": ["dft", "dft", "PET-MAD-S 1.6.0", "simple-dftd3 1.7"], "r²SCAN+rVV10": {"core_hours": 958.49}, "rev-vdW-DF2": {"core_hours": 72.6}, "optB88-vdW": {"core_hours": 74.36}, "HSE06-D3(BJ)": {"core_hours": 40.61, "card_hours": 0.07}, "ωB97M-V": {"core_hours": 63.23, "card_hours": 0.01}, "searches, and other runs": {"core_hours": 385.03, "card_hours": 0.26}}}